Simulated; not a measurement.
{"formula": "C16H13BrN2O3", "space_group": "Cc", "property": "Bader charges", "method": {"name": "r²SCAN+rVV10, with Bader's analysis of the density", "program": "our DFT code", "known_error": "In our tests on over 100 crystals, our DFT code's and VASP's mean charges of an element differed by 0.01 e in the median, and by about 0.3 e at most, in perchlorates, where our DFT code's match a calculation with all the electrons."}, "notes": ["Sites are numbered by element in the order of the structure's list, and are given only where an element's atoms differ by 0.05 e or more.", "A Bader charge is not an oxidation state: in a salt it's usually smaller, and in an alloy it also counts how the atoms share the space.", "Our own script averages the atoms' charges, and gives any maximum of the density on a bond between two like atoms of a non-metal or metalloid to those atoms.", "The remaining notes are on the crystal's structure and ground state.", "In a crystal of molecules, the gap in r²SCAN+rVV10 was typically 35 to 45% narrower than by G₀W₀ in our tests."], "values": {"mean_charges_e": {"C": 0.18, "H": 0.2, "O": -1.21, "N": -0.84, "Br": -0.09}, "charges_of_unlike_sites_e": {"C1": -0.02, "C2": -0.04, "C3": 0.0, "C4": 0.0, "C5": 0.44, "C6": 0.01, "C7": 0.44, "C8": 1.51, "C9": 0.67, "C10": 0.01, "C11": -0.02, "C12": -0.03, "C13": 0.02, "C14": 0.01, "C15": -0.12, "C16": -0.02, "H1": 0.1, "H2": 0.11, "H3": 0.54, "H4": 0.62, "H5": 0.63, "H6": 0.08, "H7": 0.11, "H8": 0.06, "H9": 0.06, "H10": 0.07, "H11": 0.05, "H12": 0.06, "H13": 0.05, "O1": -1.15, "O2": -1.24, "O3": -1.25, "N1": -0.9, "N2": -0.78}, "mean_basin_volumes_Å3": {"C": 10.2, "H": 5.6, "O": 16.3, "N": 12.2, "Br": 36.2}}, "structure": {"cell": {"a": 24.923, "b": 4.609, "c": 12.3, "beta": 99.04}, "sites": [["C", "4a", 0, -0.0078, 0], ["C", "4a", 0.004, 0.0803, 0.3059], ["C", "4a", 0.0429, 0.1899, 0.004], ["C", "4a", 0.0464, 0.1163, 0.8072], ["C", "4a", 0.0642, 0.2494, 0.9071], ["C", "4a", 0.0737, 0.3624, 0.0875], ["C", "4a", 0.1095, 0.4843, 0.5369], ["C", "4a", 0.148, 0.2644, 0.5847], ["C", "4a", 0.2367, 0.228, -0.0063], ["C", "4a", 0.2754, 0.4516, 0.0372], ["C", "4a", 0.2809, 0.4579, 0.6473], ["C", "4a", 0.3087, 0.4222, 0.4686], ["C", "4a", 0.3189, 0.2499, 0.6873], ["C", "4a", 0.3482, 0.2199, 0.5088], ["C", "4a", 0.353, 0.1379, 0.6184], ["C", "4a", 0.4809, 0.3604, 0.9004], ["H", "4a", 0.0655, 0.159, 0.7356], ["H", "4a", 0.0703, 0.3753, 0.1737], ["H", "4a", 0.1723, 0.1734, 0.4324], ["H", "4a", 0.1717, 0.4408, 0.2699], ["H", "4a", 0.1801, 0.1119, 0.2499], ["H", "4a", 0.2333, 0.1726, 0.9065], ["H", "4a", 0.2548, 0.4477, 0.2006], ["H", "4a", 0.3038, 0.4833, 0.3826], ["H", "4a", 0.3228, 0.1753, 0.7717], ["H", "4a", 0.3749, 0.1303, 0.4558], ["H", "4a", 0.448, 0.2046, 0.895], ["H", "4a", 0.4824, 0.4406, 0.0727], ["H", "4a", 0.4884, 0.3053, 0.7306], ["O", "4a", 0.1046, 0.4508, 0.9269], ["O", "4a", 0.1544, 0.2222, 0.6859], ["O", "4a", 0.188, 0.2658, 0.3051], ["N", "4a", 0.1739, 0.1116, 0.5147], ["N", "4a", 0.2088, 0.0985, 0.0587], ["Br", "4a", 0.4077, 0.129, 0.1783]], "relaxed_in": "r²SCAN+rVV10", "starting_structure": "a measured one from the Crystallography Open Database"}, "ground_state": {"method": "r²SCAN+rVV10", "program": "our DFT code", "energy_above_hull_meV_per_atom": 275, "magnetic_order": "none"}, "run_times": {"this_property": ["Our DFT code, r²SCAN+rVV10 single point with Bader charges (70 atoms, 60 k-points): 57 s on 16 vCPUs (AMD EPYC)."]}}